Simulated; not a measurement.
{"material": "amorphous Si₉₁N₉ at 2.519 g/cm³", "family": "covalent amorphous films", "design": {"base": "Si", "second": "N", "second_percent": 9, "third": null, "third_percent": 0, "fourth": null, "fourth_percent": 0, "packing": 105}, "nominal_atomic_percent": {"N": 9.0, "Si": 91.0}, "method": "One cell of this glass, which learned potentials quenched from the melt and DFT then relaxed. One cell's values scatter about the glass's. Springs hindered gas molecules from forming while it was hot, and where there is Si they also hinder any O from bonding to C or H. The density is an input. So fast a quench leaves far more dangling bonds than a real film has, and the composition may really crystallise or unmix. VASP then calculated the cells in r²SCAN+rVV10 at one k-point, without spin. A cell counts as relaxed if no force is over 0.15 eV/Å. A learned potential proposes how the ions follow a strain or a field, and directions in which it slides are pinned. That can leave one cell's modulus a fifth too high. The moduli are Voigt's averages, an upper bound. Neighbours are counted within 0.4 Å of the sum of their covalent radii but not across four-membered rings, and their means are over the atoms other than hydrogen. The mean bond length averages each kind of bond's median, and leaves out bonds to hydrogen. The formation energy is from the elements' crystals and molecules, whose runs had their own cutoff and k-meshes, with no correction. The electrons' responses are plain r²SCAN's. The spectrum is of independent electrons on a finer mesh, with the empty bands raised by HSE06's shift. The index is at 633 nm, from ε∞ in a finite field, with that spectrum's dispersion. A defect's absorption can pull a cell's index below √ε∞.", "check_against_measurements": {"summary": "Against measurements on deposited films, at their measured densities, this method's mean error, and its root-mean-square error in a change, were: Young's modulus 15% high and 31% (9 cases, and 4 with no value); index 31% high and 76% (10 cases, and 7 with no value); dielectric constant κ 4% low and 23% (13 cases, and 1 with no value). Over amorphous materials of all sorts, they were 1% high and 2% for 50 bond lengths, and 1% high and 13% for 53 coordination numbers. The index did no better than predicting no change. No formation energy or thermal conductivity was compared.", "properties": {"Young's modulus": {"bar": "missed, with an error in a change of 31%, against a bar of 22% and 143% for predicting no change", "least_change_taken_as_resolved": "37%"}, "dielectric constant κ": {"bar": "missed, with an error in a change of 23%, against a bar of 15% and 40% for predicting no change", "least_change_taken_as_resolved": "27%"}, "mean bond length": {"bar": "missed, with an error in a change of 2.7% among films, against a bar of 2% and 22% for predicting no change", "least_change_taken_as_resolved": "4%"}, "mean coordination number": {"bar": "missed, with an error in a change of 13% (15% among films), against a bar of 10% and 69% for predicting no change", "least_change_taken_as_resolved": "17%"}}, "failed": {"refractive index": "an error in a change of 76%, against a bar of 3.5% and 18% for predicting no change"}}, "atoms_in_the_cell": {"N": 10, "Si": 93}, "density_g_per_cm3": 2.519, "youngs_modulus_gpa": 132.927, "mean_coordination": 3.922, "mean_bond_length_angstrom": 2.253, "formation_energy_ev_per_atom": 0.075, "pressure_gpa": 2.886, "bulk_modulus_gpa": 94.462, "shear_modulus_gpa": 52.521, "hse06_gap_between_levels_at_gamma_ev": 0.598, "failures": ["It gave no response to a field. Its gap in r²SCAN is under 0.25 eV, which is too narrow for a finite field."], "structure_from_the_learned_potential": {"cubic_cell_side_angstrom": 12.196, "positions_angstrom": {"N": [[2.319, 6.399, 6.219], [11.948, 2.46, 4.859], [12.151, 5.131, 6.937], [1.989, 3.669, 5.822], [9.363, 6.05, 10.55], [11.235, 4.486, 9.464], [0.424, 5.234, 4.145], [2.3, 0.937, 5.272], [11.034, 7.151, 8.535], [0.218, 6.588, 10.853]], "Si": [[10.429, 3.373, 2.109], [0.772, 8.298, 10.605], [9.059, 6.539, 12.193], [1.811, 2.723, 2.255], [8.897, 5.065, 7.329], [2.757, 7.902, 5.442], [10.691, 11.662, 6.015], [5.256, 6.962, 11.793], [4.299, 5.259, 3.648], [11.309, 8.815, 8.946], [5.877, 11.806, 9.546], [8.922, 8.546, 2.394], [11.056, 11.632, 1.546], [7.284, 9.912, 0.046], [7.003, 2.068, 7.36], [8.054, 10.357, 3.56], [4.392, 7.901, 8.412], [3.221, 5.957, 0.235], [11.005, 6.114, 9.919], [4.274, 1.478, 8.817], [10.416, 5.65, 1.735], [10.288, 3.218, 10.242], [8.93, 12.16, 2.329], [11.484, 8.558, 3.59], [3.539, 7.527, 3.339], [0.348, 1.831, 7.956], [12.012, 10.779, 4.235], [2.247, 10.705, 1.75], [8.753, 10.786, 7.067], [1.984, 11.018, 8.173], [11.414, 0.277, 11.663], [6.534, 3.811, 9.276], [11.105, 2.509, 0.073], [12.159, 10.301, 7.347], [1.168, 5.19, 5.724], [6.599, 7.721, 5.304], [9.068, 1.993, 3.384], [6.483, 4.692, 4.084], [5.087, 0.798, 0.859], [9.785, 12.016, 10.042], [7.722, 0.701, 10.713], [4.867, 2.641, 6.793], [1.113, 3.139, 0.016], [10.235, 7.693, 5.311], [8.006, 5.773, 9.408], [3.321, 6.036, 7.652], [7.293, 12.139, 0.625], [8.418, 9.134, 5.542], [9.299, 8.798, 0.093], [5.281, 0.96, 3.13], [9.179, 2.741, 7.021], [4.871, 2.993, 0.204], [5.075, 11.023, 5.923], [3.195, 1.637, 3.888], [0.758, 0.081, 2.721], [10.403, 1.752, 5.292], [2.454, 4.596, 9.228], [3.579, 4.199, 1.697], [1.973, 7.19, 1.691], [2.058, 0.888, 9.134], [6.996, 5.584, 6.134], [1.472, 1.005, 11.314], [6.729, 11.94, 7.349], [9.292, 9.949, 9.168], [6.923, 2.715, 3.003], [0.169, 6.421, 2.876], [0.305, 4.093, 8.311], [4.242, 9.603, 2.495], [7.02, 6.73, 3.118], [10.846, 6.276, 7.057], [4.219, 10.474, 10.848], [5.291, 4.806, 7.451], [4.771, 8.746, 6.313], [6.953, 6.012, 0.86], [1.144, 2.125, 5.841], [4.363, 3.38, 10.143], [3.18, 11.951, 0.071], [1.425, 9.784, 5.578], [1.056, 9.014, 0.622], [5.153, 9.132, 0.381], [11.099, 9.372, 1.378], [8.019, 3.013, 10.925], [7.131, 9.624, 9.96], [2.793, 9.217, 9.486], [10.371, 1.544, 8.65], [6.281, 7.438, 9.7], [9.276, 6.528, 3.543], [3.568, 3.572, 5.081], [5.763, 10.943, 3.708], [7.001, 3.674, 0.776], [1.453, 5.325, 11.147], [0.068, 3.568, 3.549], [2.827, 11.629, 6.03]]}}, "structure_relaxed_by_dft": {"cubic_cell_side_angstrom": 12.196, "positions_angstrom": {"N": [[2.256, 6.432, 6.244], [11.936, 2.483, 4.889], [12.115, 5.113, 6.931], [1.974, 3.694, 5.844], [9.357, 6.019, 10.542], [11.248, 4.481, 9.457], [0.4, 5.248, 4.129], [2.332, 0.987, 5.242], [11.048, 7.146, 8.523], [0.21, 6.6, 10.857]], "Si": [[10.423, 3.398, 2.112], [0.789, 8.296, 10.589], [9.054, 6.543, 12.185], [1.878, 2.726, 2.315], [8.859, 5.069, 7.313], [2.716, 7.922, 5.452], [10.681, 11.646, 6.0], [5.264, 6.941, 11.786], [4.301, 5.297, 3.596], [11.335, 8.82, 8.921], [5.836, 11.822, 9.593], [9.062, 8.623, 2.347], [11.05, 11.678, 1.506], [7.269, 9.902, 0.065], [6.988, 2.099, 7.58], [8.076, 10.353, 3.575], [4.443, 7.835, 8.359], [3.224, 5.956, 0.225], [11.004, 6.108, 9.913], [4.335, 1.537, 8.842], [10.417, 5.665, 1.709], [10.286, 3.234, 10.262], [8.94, 12.173, 2.333], [11.479, 8.594, 3.54], [3.51, 7.545, 3.356], [0.383, 1.794, 7.966], [12.022, 10.779, 4.178], [2.207, 10.734, 1.768], [8.747, 10.737, 7.065], [2.027, 11.043, 8.167], [11.396, 0.335, 11.628], [6.565, 3.843, 9.315], [11.11, 2.564, 0.088], [12.175, 10.329, 7.348], [1.126, 5.204, 5.719], [6.571, 7.657, 5.279], [9.078, 2.008, 3.386], [6.422, 4.59, 4.133], [5.054, 0.801, 0.884], [9.772, 12.037, 10.018], [7.716, 0.695, 10.747], [4.908, 2.181, 6.608], [1.128, 3.158, 0.077], [10.267, 7.681, 5.267], [8.004, 5.756, 9.384], [3.291, 5.986, 7.632], [7.262, 12.121, 0.654], [8.415, 9.066, 5.546], [9.296, 8.809, 12.15], [5.305, 0.958, 3.16], [9.157, 2.732, 7.05], [4.871, 2.997, 0.188], [5.086, 11.029, 5.94], [3.351, 1.826, 4.029], [0.736, 0.153, 2.715], [10.389, 1.764, 5.299], [2.42, 4.624, 9.256], [3.602, 4.228, 1.692], [1.975, 7.197, 1.678], [2.116, 0.896, 9.168], [6.895, 5.514, 6.177], [1.467, 1.045, 11.332], [6.724, 11.88, 7.423], [9.331, 9.937, 9.193], [6.928, 2.676, 3.018], [0.158, 6.442, 2.859], [0.318, 4.075, 8.304], [4.216, 9.618, 2.513], [7.003, 6.578, 3.158], [10.828, 6.27, 7.046], [4.223, 10.461, 10.849], [5.051, 4.506, 7.167], [4.763, 8.735, 6.27], [6.952, 5.999, 0.872], [1.148, 2.141, 5.852], [4.369, 3.478, 10.129], [3.159, 11.938, 0.069], [1.418, 9.82, 5.57], [1.061, 9.028, 0.616], [5.147, 9.11, 0.403], [11.067, 9.434, 1.241], [8.017, 3.003, 10.97], [7.153, 9.605, 9.957], [2.84, 9.175, 9.442], [10.395, 1.566, 8.657], [6.305, 7.424, 9.703], [9.26, 6.578, 3.48], [3.615, 3.807, 5.235], [5.778, 10.925, 3.716], [6.999, 3.654, 0.805], [1.428, 5.323, 11.181], [0.079, 3.563, 3.542], [2.843, 11.656, 6.002]]}}, "run_times": ["melt and quenches on learned NEPs in LAMMPS, and an anneal on PET-MAD-S 1.6, 6 runs (97 to 104 atoms): 3,754 to 4,125 s each on 4 vCPUs (AMD EPYC).", "r²SCAN+rVV10 relaxation in VASP, 6 runs (97 to 104 atoms): 510 to 1,634 s each on 16 vCPUs (AMD EPYC, Intel Xeon).", "r²SCAN response to a field in VASP, 2 runs (98 to 104 atoms): 2,443 to 2,657 s each on 16 vCPUs (AMD EPYC).", "r²SCAN+rVV10 force constants in VASP, 2 runs (98 to 104 atoms): 1,173 to 1,296 s each on 16 vCPUs (AMD EPYC).", "r²SCAN+rVV10 elastic constants in VASP, 6 runs (97 to 104 atoms): 806 to 2,035 s each on 16 vCPUs (AMD EPYC, Intel Xeon).", "HSE06 levels in VASP, 4 runs (98 to 104 atoms): 137 to 183 s each on 16 vCPUs (AMD EPYC, Intel Xeon).", "r²SCAN optical spectrum in VASP, 4 runs (98 to 104 atoms): 435 to 630 s each on 16 vCPUs (Intel Xeon).", "r²SCAN response to a field in VASP, with no result, 2 runs: 95 to 131 s each on 16 vCPUs (AMD EPYC)."]}